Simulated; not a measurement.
{"series": "Mo through openings in monolayer InSe", "what_changes": "the opening", "about": "These values are gathered from the members' own records, and the series may have further members that aren't given here. A pair of members is compared in the methods that have both. The methods disagree on it if two put it in opposite orders, each by more than any stated margin, and it's otherwise too close to tell if one is within that margin. Signs are counted likewise. A percentage is null where the mean size is within the margin. Agreement between methods doesn't show that they're right.", "quantities": [{"quantity": "the barrier for one neutral atom to pass through, from where it lands on the upper face (0 where it falls into the opening; a low one can hide a deep trap, as it leaves out the energy to get away), in eV", "methods_and_checks": ["Plane-wave PAW DFT in our DFT code, on a neutral, free-standing sheet. r²SCAN+rVV10 (in TaS₂ and NbS₂, rev-vdW-DF2) relaxed the minima and paths, which the learned potential PET-MAD-S 1.6 proposed, and the other functionals are single points at its structures. The barriers are unchecked, as we found no measured one for a metal's passage through a known opening. Against related measurements, mostly on supported sheets or bulk crystals, r²SCAN+rVV10 missed two of our marks. Taking a top under the free atom's energy plus 0.3 eV as passable, it gave 4 of 5 reported outcomes (3 of them inferred with DFT's help), but not the only one that was blocked, Au at bilayer silica. For K on graphene it gave a binding 46% (0.46 eV) stronger, and a height just over 7% lower, than those on graphite, against marks of 25% and 7%. It met our marks on 6 bond lengths in graphene's holes (1.2% off on average; 4 are EXAFS fits of N-doped carbon powders) and on adatoms' sites and magnetism (5 of 6 right, but not Co's site). The search can miss a lower path or minimum. A second one, with other random starts and twice the effort, moved 5 of 58 random cases' barriers by over 0.1 eV: one down by 0.4 eV (53%), and four up by 8 to 14%. Another learned potential led DFT to a barrier over 0.1 eV lower in 2 of 27 (by 4 to 5%), and to such a deeper minimum in 1 of 28 (by 7% of its binding). Cells about twice as large moved 10 barriers by 0.05 eV on average (1.5% of their mean, but 45% of the smallest), and their binding energies by up to 7%, though the cases that depend most on the k-mesh weren't among them. In 4 cases VASP, on the same structures, differed by up to 0.02 eV in the barrier (at most 8%) and up to 0.13 eV in the binding energy (29% of that one)."], "members": [{"member": "no defect", "note": "A trap lies on the path, out of which the atom has to climb about 1.3 eV in r²SCAN+rVV10, more than the barrier from above. The highest hop stays outside the sheet, on one face, so the crossing itself is easier than the barrier. In r²SCAN+rVV10 the cell's moment is 6 μB at the upper landing and 4 at the top, so the barrier assumes that the spin changes freely on the way. The top is a crossing of two electronic states, and not a smooth saddle. Other functionals would put that crossing elsewhere, so their single points there are probably too low.", "r²SCAN+rVV10": 0.23, "HSE06+rVV10": 0.19, "rev-vdW-DF2": 0.09, "RPBE": 0.25}, {"member": "one Se vacancy in the upper face", "note": "A trap lies on the path, out of which the atom has to climb about 3.0 eV in r²SCAN+rVV10, more than the barrier from above. On the way from below the atom meets a trap, out of which it has to climb about 2.6 eV in r²SCAN+rVV10, more than the barrier from that side. The highest hop stays outside the sheet, on one face, so the crossing itself is easier than the barrier. In r²SCAN+rVV10 the opening holds the atom 3.5 eV more tightly than the perfect sheet does, so getting away costs more than passing.", "r²SCAN+rVV10": 1.17, "HSE06+rVV10": 1.16, "rev-vdW-DF2": 1.08, "RPBE": 1.02}], "agreement": {"margin": 0.1, "all methods": {"on_each_member's_sign": {"agree": 1, "disagree": 0, "too_close_to_tell": 1}, "on_each_pair's_order": {"agree": 1, "disagree": 0}}, "HSE06+rVV10 against r²SCAN+rVV10": {"on_each_member's_sign": {"agree": 2, "disagree": 0}, "on_each_pair's_order": {"agree": 1, "disagree": 0}, "mean_difference": -0.025, "mean_absolute_difference_as_percent_of_the_mean_size": 3.6, "mean_absolute_difference_in_changes_between_members_as_percent_of_their_mean_size": 3.2}, "rev-vdW-DF2 against r²SCAN+rVV10": {"on_each_member's_sign": {"agree": 1, "disagree": 0, "too_close_to_tell": 1}, "on_each_pair's_order": {"agree": 1, "disagree": 0}, "mean_difference": -0.115, "mean_absolute_difference_as_percent_of_the_mean_size": 16.4, "mean_absolute_difference_in_changes_between_members_as_percent_of_their_mean_size": 5.3}, "RPBE against r²SCAN+rVV10": {"on_each_member's_sign": {"agree": 2, "disagree": 0}, "on_each_pair's_order": {"agree": 1, "disagree": 0}, "mean_difference": -0.065, "mean_absolute_difference_as_percent_of_the_mean_size": 12.1, "mean_absolute_difference_in_changes_between_members_as_percent_of_their_mean_size": 18.1}}}, {"quantity": "the atom's binding energy in the deepest minimum that was found at the opening with the sheet's atoms in their places, from the free atom (positive where it binds), in eV", "methods_and_checks": ["Plane-wave PAW DFT in our DFT code, on a neutral, free-standing sheet. r²SCAN+rVV10 (in TaS₂ and NbS₂, rev-vdW-DF2) relaxed the minima and paths, which the learned potential PET-MAD-S 1.6 proposed, and the other functionals are single points at its structures. The barriers are unchecked, as we found no measured one for a metal's passage through a known opening. Against related measurements, mostly on supported sheets or bulk crystals, r²SCAN+rVV10 missed two of our marks. Taking a top under the free atom's energy plus 0.3 eV as passable, it gave 4 of 5 reported outcomes (3 of them inferred with DFT's help), but not the only one that was blocked, Au at bilayer silica. For K on graphene it gave a binding 46% (0.46 eV) stronger, and a height just over 7% lower, than those on graphite, against marks of 25% and 7%. It met our marks on 6 bond lengths in graphene's holes (1.2% off on average; 4 are EXAFS fits of N-doped carbon powders) and on adatoms' sites and magnetism (5 of 6 right, but not Co's site). The search can miss a lower path or minimum. A second one, with other random starts and twice the effort, moved 5 of 58 random cases' barriers by over 0.1 eV: one down by 0.4 eV (53%), and four up by 8 to 14%. Another learned potential led DFT to a barrier over 0.1 eV lower in 2 of 27 (by 4 to 5%), and to such a deeper minimum in 1 of 28 (by 7% of its binding). Cells about twice as large moved 10 barriers by 0.05 eV on average (1.5% of their mean, but 45% of the smallest), and their binding energies by up to 7%, though the cases that depend most on the k-mesh weren't among them. In 4 cases VASP, on the same structures, differed by up to 0.02 eV in the barrier (at most 8%) and up to 0.13 eV in the binding energy (29% of that one)."], "members": [{"member": "no defect", "note": "The top is a crossing of two electronic states, and not a smooth saddle. Other functionals would put that crossing elsewhere, so their single points there are probably too low.", "r²SCAN+rVV10": 2.49, "HSE06+rVV10": 2.63, "rev-vdW-DF2": 3.18, "RPBE": 2.25}, {"member": "one Se vacancy in the upper face", "r²SCAN+rVV10": 4.34, "HSE06+rVV10": 4.49, "rev-vdW-DF2": 4.84, "RPBE": 3.9}], "agreement": {"margin": 0.1, "all methods": {"on_each_member's_sign": {"agree": 2, "disagree": 0}, "on_each_pair's_order": {"agree": 1, "disagree": 0}}, "HSE06+rVV10 against r²SCAN+rVV10": {"on_each_member's_sign": {"agree": 2, "disagree": 0}, "on_each_pair's_order": {"agree": 1, "disagree": 0}, "mean_difference": 0.145, "mean_absolute_difference_as_percent_of_the_mean_size": 4.2, "mean_absolute_difference_in_changes_between_members_as_percent_of_their_mean_size": 0.5}, "rev-vdW-DF2 against r²SCAN+rVV10": {"on_each_member's_sign": {"agree": 2, "disagree": 0}, "on_each_pair's_order": {"agree": 1, "disagree": 0}, "mean_difference": 0.595, "mean_absolute_difference_as_percent_of_the_mean_size": 17.4, "mean_absolute_difference_in_changes_between_members_as_percent_of_their_mean_size": 10.3}, "RPBE against r²SCAN+rVV10": {"on_each_member's_sign": {"agree": 2, "disagree": 0}, "on_each_pair's_order": {"agree": 1, "disagree": 0}, "mean_difference": -0.34, "mean_absolute_difference_as_percent_of_the_mean_size": 10.0, "mean_absolute_difference_in_changes_between_members_as_percent_of_their_mean_size": 10.8}}}]}